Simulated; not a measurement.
{"material": "amorphous SiO₂/largely crystalline HfO₂ with an oxide layer of U, at 10.9×10¹⁴ cations/cm²", "family": "thinner and thicker dipole layers between amorphous silica and largely crystalline hafnia", "design": {"dopant": "U", "codopant": null, "share": 50, "cations": 12}, "added_cations_1e14_per_cm2": {"U": 10.88}, "method": "Learned potentials made this structure. NEP89 quenched the two films, and PET-MAD relaxed them, and then, with every mass set to 25 u, melted the middle of the stack at 5000 K, held it at 3200 K for 4.5 ps, cooled it to 1400 K in 9 ps and then to 100 K, and relaxed it. r²SCAN at 500 eV (PAW, Γ point, dipole correction) then relaxed it for up to 12 steps, towards 0.12 eV/Å. Atoms tagged 0 stayed where the potentials put them, and those tagged 2 moved as one body. The undoped stacks' and crystalline oxides' values were calculated beforehand in the DFT code, with the same PAW files. A threshold shift is the vacuum step of a blank, which is the same stack with a layer of HfO₂, less this stack's. The blank's layer has as many cations as this one. What HSE06 adds to the blank is taken from a blank with eight. No cell was tested for whether bonds still join the silica to the hafnia.", "check_against_measurements": "At this dose the method failed its check. With La, Al and Y, mean shifts from the blank were 0.37 V off, where predicting no shift gives 0.29, though the three came out in the measured order. From the stack with no layer, which wasn't the check's zero, they were 0.20 V off. The measured values were interpolated or scaled from other doses, and the other elements and quantities are unchecked at this one. No measured shift was compared for U.", "limits": "There is no silicon channel, gate metal or fixed charge, and the layer was put at the interface by hand. The potentials have no explicit long-range electrostatics. PET-MAD's energies favour large dipoles more than r²SCAN's do, so it probably exaggerates differences between layers. The slab's free faces can set its gap. The melt's height is fixed by an assumed volume for each oxide, which the added thickness mostly repeats.", "note": "This is one small glass. Its step scatters from glass to glass by 0.6 to 1.2 V, depending on the layer, so only the mean of many is a prediction. A state's shares are as the DFT code divides it among the atoms, and another division would give other shares.", "zero_of_the_shifts": "The blank only adds HfO₂ to HfO₂, which should shift nothing, yet its vacuum step lies 0.41 ± 0.05 V from that of the stack with no layer, for an unknown cause. So the zero of these shifts is unsure by about that much, and those from the blank were mostly more negative than the measured ones. This layer's mean shift is negative from the blank and positive from the stack with no layer, so the calculation doesn't show which way it moves a threshold.", "threshold_shift_of_all_cells_V": {"mean": -0.301, "standard_error": 0.068, "cells": 117, "mean_from_the_stack_with_no_layer": 0.096}, "r2SCAN": {"vacuum_step_hafnia_less_silica_eV": -1.973, "slab_gap_eV": 1.58, "highest_filled_state_shares": {"O": 0.8, "Si": 0.0, "Hf": 0.01, "U": 0.18}, "lowest_empty_state_shares": {"O": 0.08, "Si": 0.0, "Hf": 0.0, "U": 0.92}, "threshold_shift_V": -0.818, "largest_force_left_eV_per_angstrom": 0.33, "dopants": {"U": {"effective_coordination_number": 4.16, "oxygen_bond_angstrom": 1.986, "share_of_its_oxygens_on_Si": 0.27, "share_of_its_oxygens_on_Hf": 0.4}}, "Si_O_Si_bridges": 40, "oxygens_on_one_Si": 16, "O_O_bonds": 0}, "structure_from_the_learned_potentials": {"cell_angstrom": [10.5, 10.5, 33.0], "elements": "O O O O O O Si O O O O Si O Si O O O O O O Si Si O O O Si O O Si Si O O Si O O O Si Si O O O Si O Si O Si O O O O O Si Si Si O O Si Si O Si O Si O Si O O O Si O O O Si O Hf Hf O O Hf O Hf Hf O O Hf O O Hf O O O O O Hf Hf Hf O O O O O O Hf O Hf O O O Hf O Hf O Hf Hf Hf O O Hf O O O O O O Hf O O O O O O O O Hf O O O Hf Hf O O Hf Hf O O U O O O O U O O O U O O O U O O O O U O O O U O O O U O O U O O O O O U O O O O O O O U O U O U", "tags": "011100101001001010101011100101000010110010110100011001110010010011011101122211221122222221111111222122221222111221111121211112221121122121222111111111111111111111111111111111111111111111111111", "positions_angstrom": [[5.513, 0.102, 5.707], [9.545, 0.692, 9.973], [1.293, 4.67, 11.101], [6.37, 7.161, 10.548], [1.048, 9.253, 6.471], [4.401, 6.578, 8.595], [4.322, 3.318, 9.831], [0.268, 1.223, 5.666], [4.079, 9.998, 14.97], [9.171, 1.807, 7.652], [7.974, 6.078, 5.538], [4.296, 1.457, 12.304], [6.774, 4.021, 6.516], [9.333, 6.546, 8.28], [6.105, 8.711, 19.274], [2.059, 8.61, 8.784], [9.966, 4.545, 14.27], [5.366, 3.629, 8.598], [9.305, 6.633, 9.889], [2.837, 3.448, 9.158], [5.193, 7.66, 9.556], [8.251, 4.642, 6.316], [4.427, 4.46, 10.991], [5.077, 5.491, 13.315], [1.303, 2.41, 20.527], [6.03, 10.327, 8.721], [4.247, 4.987, 6.553], [6.717, 0.318, 10.103], [10.263, 1.562, 8.805], [2.519, 8.506, 10.301], [8.074, 7.434, 7.725], [4.642, 2.486, 6.299], [9.298, 1.867, 6.032], [9.106, 3.44, 5.594], [0.8, 3.662, 16.633], [2.879, 0.58, 6.206], [8.177, 0.287, 10.812], [0.017, 7.844, 13.867], [4.71, 0.629, 8.18], [7.489, 8.835, 5.611], [3.665, 8.567, 17.21], [4.408, 0.924, 6.59], [2.071, 7.059, 10.786], [4.898, 9.398, 13.702], [7.22, 0.104, 7.668], [5.252, 4.17, 12.38], [5.75, 8.758, 8.484], [9.016, 5.047, 7.706], [2.831, 7.26, 6.65], [1.464, 2.038, 11.048], [0.176, 6.851, 12.495], [1.318, 0.357, 6.586], [1.547, 7.996, 7.377], [1.485, 3.379, 10.126], [2.37, 6.428, 20.241], [4.69, 2.816, 13.12], [7.268, 7.373, 6.292], [4.265, 6.544, 6.973], [8.25, 1.065, 12.18], [5.257, 3.793, 6.985], [1.049, 0.831, 8.123], [4.388, 7.136, 16.756], [5.643, 7.14, 6.331], [7.098, 10.354, 6.056], [4.412, 1.904, 10.711], [4.123, 8.546, 10.415], [0.276, 7.023, 7.66], [3.893, 6.526, 13.754], [4.237, 6.087, 17.947], [0.246, 3.081, 9.141], [8.124, 0.929, 5.394], [1.504, 6.061, 11.885], [8.468, 10.224, 19.255], [0.406, 1.873, 27.175], [0.406, 7.128, 27.174], [5.659, 3.026, 27.597], [2.061, 1.912, 23.553], [5.424, 3.232, 21.951], [9.16, 8.277, 27.598], [9.157, 9.712, 26.07], [0.434, 0.448, 23.383], [9.214, 9.868, 23.888], [2.151, 8.275, 27.6], [7.406, 7.129, 27.178], [7.406, 0.623, 25.589], [3.905, 0.623, 25.587], [2.156, 4.462, 26.077], [5.657, 8.277, 27.606], [9.157, 5.835, 27.547], [5.217, 1.887, 23.507], [8.102, 5.936, 21.564], [8.78, 7.151, 23.782], [3.994, 5.352, 19.719], [2.073, 3.416, 22.259], [7.506, 8.714, 23.472], [9.983, 1.956, 22.595], [7.41, 3.35, 25.782], [3.906, 5.874, 25.592], [0.409, 5.866, 25.594], [0.278, 7.032, 15.212], [0.408, 3.34, 25.784], [3.906, 7.125, 27.178], [5.653, 0.585, 27.544], [2.155, 9.71, 26.068], [6.054, 7.124, 23.472], [0.406, 8.59, 25.775], [2.159, 5.833, 27.548], [5.658, 4.466, 26.072], [6.377, 8.8, 14.153], [6.952, 7.027, 20.374], [9.024, 3.52, 19.857], [5.656, 9.714, 26.074], [9.16, 4.464, 26.076], [9.239, 3.565, 21.807], [10.12, 1.686, 18.136], [8.93, 8.234, 13.682], [2.8, 0.766, 20.184], [5.693, 9.741, 23.972], [2.154, 3.022, 27.605], [4.608, 0.595, 19.095], [3.907, 3.348, 25.788], [5.552, 3.85, 19.947], [2.105, 4.984, 23.87], [4.142, 6.169, 23.325], [3.162, 7.655, 22.585], [9.155, 0.583, 27.542], [3.907, 8.597, 25.789], [0.406, 0.616, 25.59], [9.223, 4.59, 23.905], [3.753, 4.594, 21.922], [7.405, 5.876, 25.594], [6.956, 1.786, 18.316], [7.401, 5.553, 23.432], [9.157, 3.025, 27.602], [5.654, 5.835, 27.546], [7.164, 5.859, 18.846], [7.407, 1.879, 27.171], [0.174, 6.023, 23.511], [7.405, 8.597, 25.787], [2.155, 0.58, 27.54], [3.905, 1.875, 27.173], [7.397, 3.918, 18.816], [1.45, 10.396, 21.62], [2.263, 1.164, 18.289], [8.544, 3.216, 12.864], [6.524, 1.444, 21.089], [9.838, 5.505, 17.788], [0.064, 1.727, 13.524], [1.792, 9.723, 11.102], [8.26, 7.296, 11.642], [2.502, 4.077, 18.92], [4.378, 10.198, 21.553], [7.94, 3.628, 16.925], [0.936, 3.014, 18.492], [5.202, 6.453, 20.982], [5.548, 4.605, 23.823], [7.347, 8.887, 21.507], [0.938, 0.534, 12.398], [6.726, 3.771, 11.906], [0.48, 7.612, 22.39], [2.862, 1.035, 12.933], [9.427, 3.429, 11.352], [4.006, 0.04, 17.003], [2.823, 9.238, 19.692], [3.642, 2.142, 21.479], [6.068, 10.121, 16.887], [7.617, 8.37, 15.756], [8.056, 6.386, 15.427], [3.771, 6.592, 15.366], [2.51, 5.938, 13.141], [1.77, 8.221, 20.983], [8.632, 10.422, 16.358], [7.686, 3.209, 14.456], [6.33, 10.367, 20.108], [0.2, 8.643, 19.682], [5.943, 7.483, 16.562], [2.232, 9.857, 23.996], [7.337, 3.656, 22.356], [6.776, 0.974, 14.74], [9.915, 9.844, 18.086], [8.132, 5.732, 12.511], [8.677, 8.087, 17.336], [0.806, 9.581, 16.984], [0.431, 4.687, 21.943], [5.126, 0.062, 12.576], [0.803, 9.253, 13.601], [4.135, 8.042, 13.188], [3.941, 0.435, 23.371], [4.678, 1.757, 16.593], [7.061, 1.532, 16.41], [8.473, 9.15, 11.028], [9.72, 5.173, 16.003]]}, "structure_after_r2SCAN": {"cell_angstrom": [10.5, 10.5, 33.0], "elements": "O O O O O O Si O O O O Si O Si O O O O O O Si Si O O O Si O O Si Si O O Si O O O Si Si O O O Si O Si O Si O O O O O Si Si Si O O Si Si O Si O Si O Si O O O Si O O O Si O Hf Hf O O Hf O Hf Hf O O Hf O O Hf O O O O O Hf Hf Hf O O O O O O Hf O Hf O O O Hf O Hf O Hf Hf Hf O O Hf O O O O O O Hf O O O O O O O O Hf O O O Hf Hf O O Hf Hf O O U O O O O U O O O U O O O U O O O O U O O O U O O O U O O U O O O O O U O O O O O O O U O U O U", "tags": "011100101001001010101011100101000010110010110100011001110010010011011101122211221122222221111111222122221222111221111121211112221121122121222111111111111111111111111111111111111111111111111111", "positions_angstrom": [[5.513, 0.102, 5.707], [9.568, 0.671, 9.966], [1.299, 4.639, 11.056], [6.363, 7.159, 10.56], [1.048, 9.253, 6.471], [4.401, 6.578, 8.595], [4.325, 3.256, 9.81], [0.268, 1.223, 5.666], [4.636, 9.68, 14.858], [9.171, 1.807, 7.652], [7.974, 6.078, 5.538], [4.365, 1.271, 12.208], [6.774, 4.021, 6.516], [9.333, 6.546, 8.28], [6.557, 8.295, 19.211], [2.059, 8.61, 8.784], [10.133, 4.359, 14.291], [5.366, 3.629, 8.598], [9.248, 6.665, 9.907], [2.837, 3.448, 9.158], [5.196, 7.659, 9.544], [8.251, 4.642, 6.316], [4.454, 4.332, 11.031], [5.101, 5.255, 13.393], [1.942, 1.997, 20.391], [6.03, 10.327, 8.721], [4.247, 4.987, 6.553], [6.739, 0.324, 10.094], [10.263, 1.562, 8.805], [2.545, 8.468, 10.281], [8.074, 7.434, 7.725], [4.642, 2.486, 6.299], [9.298, 1.867, 6.032], [9.106, 3.44, 5.594], [1.309, 3.46, 16.655], [2.879, 0.58, 6.206], [8.198, 0.289, 10.791], [0.265, 7.79, 13.812], [4.71, 0.629, 8.18], [7.489, 8.835, 5.611], [4.008, 8.325, 17.161], [4.408, 0.924, 6.59], [2.18, 7.001, 10.771], [5.19, 9.09, 13.432], [7.22, 0.104, 7.668], [5.297, 3.997, 12.389], [5.75, 8.758, 8.484], [9.016, 5.047, 7.706], [2.831, 7.26, 6.65], [1.504, 2.014, 11.077], [0.264, 6.812, 12.445], [1.318, 0.357, 6.586], [1.547, 7.996, 7.377], [1.5, 3.338, 10.124], [2.917, 6.029, 20.012], [4.813, 2.584, 13.065], [7.268, 7.373, 6.292], [4.265, 6.544, 6.973], [8.303, 1.083, 12.153], [5.257, 3.793, 6.985], [1.049, 0.831, 8.123], [4.626, 6.889, 16.602], [5.643, 7.14, 6.331], [7.098, 10.354, 6.056], [4.411, 1.804, 10.639], [4.143, 8.566, 10.408], [0.276, 7.023, 7.66], [3.925, 6.321, 13.747], [4.778, 5.853, 17.81], [0.243, 3.062, 9.17], [8.124, 0.929, 5.394], [1.567, 5.999, 11.839], [8.871, 10.008, 19.126], [1.084, 1.47, 27.035], [1.085, 6.725, 27.033], [6.338, 2.623, 27.457], [2.732, 1.479, 23.45], [6.082, 2.854, 21.784], [9.839, 7.874, 27.458], [9.836, 9.31, 25.929], [1.1, 0.083, 23.259], [9.894, 9.479, 23.741], [2.83, 7.872, 27.459], [8.084, 6.726, 27.038], [8.084, 0.221, 25.449], [4.584, 0.22, 25.446], [2.835, 4.059, 25.936], [6.335, 7.874, 27.466], [9.835, 5.432, 27.407], [5.885, 1.505, 23.39], [8.652, 5.497, 21.414], [9.432, 6.759, 23.631], [4.538, 4.967, 19.53], [2.706, 3.016, 22.18], [8.207, 8.333, 23.339], [10.681, 1.607, 22.468], [8.088, 2.947, 25.642], [4.585, 5.472, 25.451], [1.088, 5.463, 25.454], [0.595, 6.93, 15.113], [1.086, 2.938, 25.644], [4.584, 6.723, 27.038], [6.332, 0.183, 27.403], [2.834, 9.308, 25.928], [6.736, 6.751, 23.269], [1.085, 8.187, 25.635], [2.838, 5.43, 27.408], [6.336, 4.063, 25.932], [6.694, 8.419, 13.507], [7.452, 6.667, 20.369], [9.702, 3.24, 19.71], [6.334, 9.311, 25.934], [9.839, 4.061, 25.935], [9.894, 3.197, 21.678], [10.711, 1.339, 18.03], [9.189, 8.248, 13.705], [3.365, 0.357, 20.098], [6.348, 9.362, 23.819], [2.833, 2.62, 27.464], [5.127, 0.217, 18.947], [4.585, 2.946, 25.647], [6.225, 3.578, 19.858], [2.696, 4.407, 23.764], [4.855, 5.821, 23.013], [3.333, 6.978, 22.599], [9.834, 0.18, 27.402], [4.586, 8.194, 25.649], [1.084, 0.214, 25.45], [9.945, 4.235, 23.73], [4.355, 4.167, 21.74], [8.084, 5.473, 25.454], [7.42, 1.761, 18.012], [8.073, 5.144, 23.319], [9.835, 2.622, 27.462], [6.333, 5.432, 27.406], [7.671, 5.628, 18.757], [8.085, 1.477, 27.031], [0.924, 5.637, 23.335], [8.084, 8.194, 25.647], [2.834, 0.178, 27.4], [4.584, 1.473, 27.032], [8.072, 3.702, 18.687], [2.005, 9.976, 21.496], [2.818, 0.782, 18.165], [8.595, 3.182, 12.893], [7.107, 1.075, 20.911], [10.488, 5.608, 17.704], [0.128, 1.612, 13.543], [1.759, 9.661, 11.054], [8.21, 7.332, 11.682], [3.26, 3.593, 18.761], [4.99, 9.756, 21.404], [8.758, 3.612, 16.834], [1.538, 2.663, 18.405], [5.654, 6.126, 20.971], [6.184, 4.228, 23.631], [7.947, 8.517, 21.369], [0.988, 0.464, 12.38], [6.805, 3.726, 11.926], [0.79, 7.109, 21.932], [2.936, 0.86, 12.874], [9.479, 3.469, 11.403], [4.454, -0.244, 16.853], [3.366, 8.803, 19.642], [4.287, 1.691, 21.401], [6.536, 9.831, 16.833], [7.841, 8.189, 15.522], [8.406, 6.34, 15.35], [3.729, 6.36, 15.36], [2.55, 5.77, 13.096], [2.202, 7.796, 20.78], [9.089, 10.33, 16.22], [7.658, 2.999, 14.476], [6.842, 9.966, 19.984], [0.69, 8.399, 19.408], [6.075, 7.268, 15.996], [2.946, 9.467, 23.83], [8.004, 3.21, 22.266], [7.265, 0.469, 14.583], [10.32, 9.566, 17.894], [8.15, 5.764, 12.554], [8.845, 8.011, 17.173], [1.199, 9.328, 16.765], [1.105, 4.307, 21.77], [5.192, -0.139, 12.396], [1.062, 9.184, 13.59], [4.213, 7.803, 13.131], [4.616, 0.079, 23.26], [5.159, 1.444, 16.373], [7.516, 1.272, 16.161], [8.487, 9.164, 11.055], [10.232, 5.08, 16.006]]}, "run_times": ["melt and quench of 2 cells with the learned potential PET-MAD, 64 runs (192 atoms): 3,184 to 7,906 s each on 4 vCPUs (AMD EPYC, Intel Xeon).", "r²SCAN relaxation, 128 runs (192 atoms): 1,016 to 10,690 s each on 16 vCPUs (AMD EPYC, Intel Xeon).", "HSE06 single point, 4 runs (192 atoms): 844 to 1,442 s each on 16 vCPUs (AMD EPYC)."]}